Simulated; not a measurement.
{"formula": "K2Sb2SeS3", "space_group": "P1", "property": "Bader charges", "method": {"name": "r²SCAN+rVV10, with Bader's analysis of the density", "program": "our DFT code", "known_error": "In our tests on over 100 crystals, our DFT code's and VASP's mean charges of an element differed by 0.01 e in the median, and by about 0.3 e at most, in perchlorates, where our DFT code's match a calculation with all the electrons."}, "notes": ["A Bader charge is not an oxidation state: in a salt it's usually smaller, and in an alloy it also counts how the atoms share the space.", "Our own script averages the atoms' charges, and gives any maximum of the density on a bond between two like atoms of a non-metal or metalloid to those atoms.", "The values leave out spin–orbit coupling.", "The remaining notes are on the crystal's structure and ground state.", "The gap in r²SCAN+rVV10 is typically 20 to 30% too narrow, by our tests."], "structure": {"cell": {"a": 6.28, "b": 6.396, "c": 6.95, "alpha": 112.73, "beta": 110.65, "gamma": 91.19}, "sites": [["K", "1a", 0, 0, 0], ["K", "1a", 0.2871, 0.7205, 0.5068], ["Sb", "1a", 0.5465, 0.4517, 0.9992], ["Sb", "1a", 0.7295, 0.2581, 0.483], ["Se", "1a", 0.9428, 0.4864, 0.9687], ["S", "1a", 0.362, 0.2305, 0.5257], ["S", "1a", 0.5062, 0.081, 0.0167], ["S", "1a", 0.767, 0.6306, 0.4644]], "relaxed_in": "r²SCAN+rVV10", "starting_structure": "a calculated one from the Open Quantum Materials Database"}, "values": {"mean_charges_e": {"K": 0.82, "Sb": 1.14, "Se": -0.89, "S": -1.01}, "mean_basin_volumes_Å3": {"K": 21.4, "Sb": 27.8, "Se": 37.4, "S": 33.8}}, "ground_state": {"method": "r²SCAN+rVV10", "program": "our DFT code", "energy_above_hull_meV_per_atom": 4, "magnetic_order": "none"}, "run_times": {"this_property": ["Our DFT code, r²SCAN+rVV10 single point with Bader charges (8 atoms, 180 k-points): 20 s on 16 vCPUs (Intel Xeon)."]}}